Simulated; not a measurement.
{"formula": "ZrO2", "space_group": "Fm-3m", "property": "the optical frequencies, with the atoms that move in each", "method": {"name": "lattice dynamics at Γ, starting from the crystal as relaxed in LDA", "program": "our DFT code", "run_in": "LDA", "as_run": ["Our DFT code calculated the vibrations at Γ by perturbation theory in LDA, for the relaxed crystal."], "in_general": "The harmonic frequencies at the zone centre of the primitive cell are calculated in the ground state's own method and magnetic order, for a metal or an insulator. They leave out the longitudinal shift, anharmonicity and the rest of the zone, so they can't show that a crystal is stable. Against 15 or more crystals' measurements, r²SCAN's and HSE06's highest frequency was typically 2 or 3% off, more if soft. Our DFT code gives the force constants, or VASP the forces on displaced atoms, from which our own scripts take them. The scripts impose the crystal's symmetry and the acoustic sum rule, and find the modes.", "caveats": ["Pure ZrO₂ is cubic only when very hot. Cubic crystals measured at room temperature usually hold Y or Ca, with O vacancies. This is the pure oxide."]}, "notes": ["Our DFT code calculated the vibrations at Γ by perturbation theory in LDA, for the relaxed crystal."], "structure": {"cell": {"a": 5.026}, "sites": [["Zr", "4a", 0, 0, 0], ["O", "8c", 0.25, 0.25, 0.25]], "relaxed_in": "LDA", "starting_structure": "a measured one from the Crystallography Open Database"}, "values": {"lowest_optical_vibration_at_Γ_in_cm⁻¹": 264, "highest_vibration_at_Γ_without_the_longitudinal_shift_in_cm⁻¹": 581}, "notes_on_the_results": {"notes": ["Optical vibrations at Γ in cm⁻¹, each with the element that has the largest share of its kinetic energy: 264 (×3, 74% O), 581 (×3, 100% O). In a polar crystal these are the transverse frequencies.", "Each element's frequency in cm⁻¹, if one of its atoms moved in every primitive cell, all in step, with the other atoms held, as a root mean square over sites and directions: Zr 134 and O 441. That leaves out the forces between an atom and its own copies, the nearest 3.6 Å away, so an atom that moved alone could be far faster. The root mean square of all the frequencies at Γ, with the three acoustic ones as zero, is 369 cm⁻¹."]}, "run_times": {"this_calculation": ["Our DFT code, LDA DFPT Γ-point phonons with their ground state (3 atoms, 7×7×7 k-mesh): 6 s on 4 vCPUs (Intel Xeon)."]}}